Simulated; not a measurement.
{"formula": "SiC", "space_group": "P6_3mc", "property": "point defect", "of": {"defect": "Al on Si's site", "site": ["Si", "2b", "1/3", "2/3", 0.2501]}, "method": {"name": "HSE06 supercell at one k-point, with the atoms relaxed from where r²SCAN left them after a search in PBEsol, and corrected for its size, with r²SCAN's changes of energy in a larger supercell of 184 atoms", "program": "VASP 6.6.1, with our DFT code for the band gap and the permittivities, and pydefect 0.10.1 for the correction", "known_error": "Only two deep acceptors' levels were checked, which were 0.06 and 0.13 eV deeper than measured; it binds localised holes less deeply than our study in r²SCAN, by up to 2 eV in the widest gaps; those tests had no larger supercell and no relaxation in the hybrid."}, "notes": ["Only the nearest neighbours are listed, so longer bonds may be left out. An element's sites are numbered in the order in which the structure lists them.", "The remaining notes are on the crystal's structure and ground state.", "A crystal with this formula and space group has been made, but this one began from another, predicted structure, and needn't have the same arrangement of atoms.", "The gap in r²SCAN is typically 20 to 30% too narrow, by our tests."], "caution": "Some of these results are doubtful; see the notes after them.", "values": {"host_band_gap_eV": 3.14, "stable_charges": [0, -1], "further_charges_may_be_stable": true, "transition_levels": [{"charges": "0/-1", "above_valence_band_eV": 0.53, "below_conduction_band_eV": 2.62}]}, "measured": ["Measured on SiC (4H, P63mc): defect level above the valence band 200 meV (for Al, shallow acceptor).", "Measured on SiC (4H, P63mc): defect level above the valence band 200 meV (for Al, acceptor, approximate).", "Measured on SiC (4H, P63mc): defect level above the valence band 190 meV (for Al, acceptor, shallowest reported).", "Measured on SiC (4H, P63mc): defect level above the valence band 198 meV (for Al, acceptor, hexagonal Si site).", "Measured on SiC (4H, P63mc): defect level above the valence band 220 meV (for Al, acceptor, average level)."], "structure": {"cell": {"a": 3.078, "c": 10.076}, "sites": [["Si", "2a", 0, 0, 0], ["Si", "2b", "1/3", "2/3", 0.2501], ["C", "2a", 0, 0, 0.1874], ["C", "2b", "1/3", "2/3", 0.4381]], "relaxed_in": "r²SCAN", "starting_structure": "a calculated one from the Alexandria database"}, "ground_state": {"method": "r²SCAN", "program": "our DFT code", "energy_above_hull_meV_per_atom": 0, "magnetic_order": "none"}, "notes_on_the_results": {"notes": ["Charges from +1 to −1 were calculated, in a supercell of 96 atoms whose images lie 10.1 Å apart. There, at one mean-value k-point, away from Γ, VASP relaxed 16 defect structures with PBEsol, and then, with r²SCAN, the best at each charge that the defect held. A relaxation stops, often at its first step in the second functional, once it is predicted to gain under 4 meV more in the first or 8 meV in the second, and that gain is counted. One that runs out of steps may have up to 50 meV left. The size correction (after Kumagai and Oba) uses a static permittivity of 9.8 to 10.4 by axis. Each of two sites of Si had its own search through the charges. The numbers here are for the site Si2, on which the defect costs least in r²SCAN, to within 0.05 eV, at a charge of −1.", "VASP then relaxed the perfect cell and two of the defect's structures in HSE06, on the same lattice. The perfect cell's atoms hardly moved. The valence-band top is the perfect cell's highest level, moved by r²SCAN's step from its k-point to the true top, and the gap of 3.1 eV is HSE06's by our DFT code.", "With r²SCAN, VASP also relaxed the states that are stable or nearly so in a larger supercell, of 184 atoms whose images lie 13.0 Å apart, and corrected them likewise. That changed their energies by −0.24 eV at 0 and −0.01 eV at −1. HSE06 wasn't run in that cell, and its energies at those charges are given the same changes.", "As the Fermi level rises through the gap, the defect's charge goes from 0 to −1. (0/−1) lies 0.53 eV above the valence-band top and 2.62 eV below the conduction-band bottom. No positive state was found to be stable in the gap (but no starting structure put a second hole into the first one's distortion).", "Counting from the valence-band top, the study from r²SCAN's energies, in the same gap, has (0/−1) at 0.24 eV. That study's energy at a charge of 0 isn't plain r²SCAN's, whose self-interaction tends to spread a carrier. The trapped hole's energy is taken from its orbital, as calculated in the same structure without that carrier.", "At a charge of −1, it has 4 C at 1.98 Å, where Si had 4 C at 1.89 Å. At a charge of 0, with one unpaired electron, it has 4 C at 1.96 to 2.00 Å, where Si had 4 C at 1.89 Å.", "The defect's own relaxation in HSE06 gained 0.40 eV at 0 and 0.00 eV at −1. At a charge of 0 a carrier has a wide orbital, which in so small a cell gains up to 0.13 eV too much by exchange with itself, so it may be bound that much less.", "The following capture's numbers are only for information, and aren't settled, since a carrier has a wide orbital, which so small a cell confines. At a charge of 0 the defect can capture an electron from the conduction-band bottom, which frees 2.62 eV. The atoms then move, by 0.3 amu^½ Å in mass-weighted distance, and give 0.13 eV to phonons, so the emission peaks at 2.49 eV. Of that relaxation, 0.08 eV is the correction for the cell's size, mostly for the ions' polarisation beyond it. The motion and its forces are only those within the cell. They relax too little within the cell for the phonons' energy to be told from noise, but by a classical estimate the band is 0.19 eV wide at half its height at 300 K. As it came, that energy is 87 meV, for a Huang–Rhys factor of 1.5, which is only for information. The two states' parabolas cross 12.0 eV up, which is the classical barrier to capture without light. Any error in HSE06's gap passes into these energies.", "The levels on the other site are only for information, and are from r²SCAN's energies in the first supercell, counted from HSE06's valence-band top. On Si1 it costs 0.01 eV more in mid-gap, and has (0/−1) shallow, about 0.15 eV from the valence-band top by a hydrogen-like model.", "The larger supercell raises the level (0/−1) by 0.23 eV, or 7% of the gap. That move may be false, since the change at 0 is that of a trapped carrier, where the hybrid's has a wide orbital. HSE06 often makes so wide a gap too narrow, by a few tenths of an eV or, in the widest, by over 2 eV, so levels may lie further from one edge or both than is given, and one just inside the true gap may be missed.", "The remaining notes are on the crystal's structure and ground state.", "Another structure of this formula is level with the crystal within the error of its estimate. The estimate rests on a stored DFT result in VASP's r²SCAN, shifted by a fit to the scale of our DFT code's r²SCAN. Only the shift depends on a structure that a learned potential relaxed."]}, "run_times": {"this_property": ["Our DFT code, r²SCAN single point (8 atoms, 192 k-points): 10 s on 4 vCPUs (Intel Xeon).", "Our DFT code, HSE06 single point with band energies (8 atoms, 192 k-points, bands at 2 k-points): 10 s on 16 vCPUs (Intel Xeon).", "Our DFT code, r²SCAN single point with band energies (8 atoms, 300 k-points, bands at 4 k-points): 7 s on 4 vCPUs (Intel Xeon).", "Our DFT code, r²SCAN DFPT Γ-point phonons, permittivity and Born charges with their ground state (8 atoms, 192 k-points, 192-point k-mesh for the density and further k-points of its own for the field's response): 13 s on 16 vCPUs (Intel Xeon).", "pydefect, finite-size charge corrections, 25 runs: 2 to 4 s each on 4 vCPUs (AMD EPYC), summing to 73 s.", "Its runs, timed or not, include those on the perfect crystal, and the semilocal search for the defect's structures."]}}